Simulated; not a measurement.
{"formula": "SrLu2O4", "space_group": "Fd-3m", "property": "spin–orbit splittings at the band edges", "method": {"name": "r²SCAN with spin–orbit coupling", "program": "dft", "known_error": "In our tests on 11 semiconductors with no atom heavier than tellurium, r²SCAN's split-off energies were typically 5% under the measured ones (in Carrier and Wei, arXiv:cond-mat/0403409), while its gaps are usually too narrow, and its spin splittings have had only one test against measurement (Sakano et al., arXiv:1205.3005)."}, "notes": ["The bands, and so the gap, were made self-consistent with spin–orbit coupling, with no atom moved.", "The crystal has an inversion, which with time reversal keeps every level twofold, so no band's spins are split.", "r²SCAN puts lutetium's filled 4f level too high, so it may form the valence top here or mix into it, where a real crystal's doesn't.", "The remaining notes are on the crystal's structure and ground state.", "The gap in r²SCAN is typically 20 to 30% too narrow, by our tests."], "caution": "The crystal's structure or ground state is in some doubt; see the notes after the results.", "values": {"r²SCAN_gap_without_the_coupling_eV": 3.76, "r²SCAN_gap_with_the_coupling_eV": 3.62, "valence_top_at": "Γ", "conduction_bottom_at": "Γ", "valence_spin_splitting_meV": 0, "valence_spin_splitting_coefficient_α_eV_Å": 0, "conduction_spin_splitting_meV": 0, "conduction_spin_splitting_coefficient_α_eV_Å": 0}, "structure": {"origin_choice": 2, "cell": {"a": 9.608}, "sites": [["Sr", "8a", 0.125, 0.125, 0.125], ["Lu", "16d", 0.5, 0.5, 0.5], ["O", "32e", 0.2677, 0.2677, 0.2677]], "relaxed_in": "r²SCAN", "starting_structure": "a calculated one from the Alexandria database"}, "ground_state": {"method": "r²SCAN", "program": "dft", "energy_above_hull_meV_per_atom": 39, "magnetic_order": "none"}, "notes_on_the_results": {"notes": ["Without the coupling, neither edge is a threefold level that lies clear of the other bands, so no split-off energy is given.", "The remaining notes are on the crystal's structure and ground state.", "The crystal lies 39 meV per atom above another structure of this formula, one from the Materials Project in space group Pnma."]}, "run_times": {"this_property": ["r²SCAN+SOC single point with band energies (14 atoms, 4×4×4 k-mesh, with a search for the band edges over many further k-points): 12 s on 16 vCPUs (AMD EPYC)."]}}